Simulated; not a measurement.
{"formula": "Sn4SbP2", "space_group": "R-3m", "property": "plasma frequency and Fermi velocity", "method": {"name": "r²SCAN+rVV10", "program": "The DFT code and BoltzTraP2 26.3.1", "known_error": "In our tests on 28 metals, its plasma frequencies missed the measured ones by 13% in the median and were mostly too high, most of all in the magnets Fe and FeSn, at 1.7 and 2.6 times the measured."}, "notes": ["BoltzTraP2 interpolated the bands from 981 irreducible k-points. The sums over the Fermi surface are at 300 K, without spin–orbit coupling. The plasma frequency is Drude's, unscreened. All electrons are taken to have one mean free path λ, which isn't calculated. Correlations that make electrons heavier are left out."], "structure": {"cell": {"a": 4.088, "c": 36.157}, "sites": [["Sn", "6c", 0, 0, 0.1356], ["Sn", "6c", 0, 0, 0.2827], ["Sb", "3a", 0, 0, 0], ["P", "6c", 0, 0, 0.4323]], "relaxed_in": "r²SCAN+rVV10", "starting_structure": "a calculated one from the Open Quantum Materials Database"}, "values": {"plasma_frequency_eV": 4.71, "rms_fermi_velocity_1e5_m_per_s": 8.67, "resistivity_times_mean_free_path_1e-16_ohm_m2": 20.6, "lowest_plasma_frequency_eV": 3.49, "highest_plasma_frequency_eV": 5.22, "resistivity_times_mean_free_path_along_best_axis_1e-16_ohm_m2": 17.2, "resistivity_times_mean_free_path_along_worst_axis_1e-16_ohm_m2": 33.9}, "ground_state": {"method": "r²SCAN+rVV10", "program": "dft", "energy_above_hull_meV_per_atom": 49, "magnetic_order": "none"}, "notes_on_the_results": {"notes": ["The plasma frequency is 5.22 eV in the ab plane and 3.49 along c, with a root mean square of 4.71. On their own k-mesh, these sums have 0.28 states per eV and atom at the Fermi level.", "The resistivity times λ is 17.2 × 10⁻¹⁶ Ω m² in the ab plane and 33.9 along c, with a harmonic mean of 20.6."]}, "run_times": {"this_property": ["r²SCAN+rVV10 single point with band energies (7 atoms, 338 k-points, bands at 49 k-points): 14 s on 4 vCPUs (AMD EPYC).", "r²SCAN+rVV10 single point with band energies, 6 runs (7 atoms, 338 k-points): from 7 s (bands at 140 k-points) to 19 s (bands at 981 k-points) on 16 vCPUs (AMD EPYC), summing to 82 s.", "BoltzTraP2, band interpolation and Boltzmann transport, 4 runs (7 atoms, 6 bands): from 12 s (49 irreducible k-points) to 18 s (338 irreducible k-points) on 4 vCPUs (AMD EPYC), summing to 61 s.", "Together these used 27 vCPU-minutes."]}}